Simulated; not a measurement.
{"material": "amorphous Si₂N₂O", "defect": "Se in place of N", "method": "These results are calculated by density functional theory, in the hybrid HSE06 unless a key names another functional. The film is modelled by 6 periodic cells, with no surface, which were chosen from 32 for a low energy, a wide gap and few dangling bonds. First the learned potential PET-MAD-S 1.6 quenched 1 from the melt at about 60 K/ps, with springs to keep hot anions from pairing; learned NEP potentials quenched 5 from the melt at about 4 K/ps and a chosen density, with springs against gas molecules, and the learned PET-MAD-S 1.6 annealed those. r²SCAN then aged each by keeping whichever of over 100 local disturbances lowered it, and r²SCAN+rVV10 relaxed it to zero stress. Plain r²SCAN then relaxed its atoms once more. Each site is a random N atom of a cell. The film only relaxes about the defect, and isn't melted or annealed with it, so an impurity that was there during growth may be bonded otherwise. Our plane-wave PAW DFT code relaxed each charge at fixed volume and spin, first in r²SCAN (500 eV) from distorted starts and from the neighbouring charges' structures, and then in HSE06 (450 eV) from the best of those, at the k-point (¼, ¼, ¼), with Γ too for the band edges. Spin–orbit coupling and zero-point motion are left out. Charged cells have Kumagai and Oba's correction, and vertical levels that of Gake et al., both in our own code, with the film's dielectric constants from perturbation theory in r²SCAN, at Γ in one to three of its cells.", "known_error": "In our tests, mostly on vacancies, H and main-group guests in oxides and nitrides, a site's thermodynamic level in HSE06 moved by 0.05 eV in VASP at the same structures (root mean square), by 0.2 in a cell four times as large, and by 0.2 with 60% more starts, which moved a mean of six sites by 0.1. Most hardly moved, and a few by 1 eV or more. Those starts moved HSE06's vertical levels by 0.4 eV, and formation energies in both HSE06 and r²SCAN by 0.2, apart from two sites in Si₃N₄. Where we compared them, HSE06's gaps of such cells lay from about 1.5 eV under measured ones (SiO₂ and AlN) to about 1 over (Nb₂O₅), so whether a level near an edge is in a real film's gap isn't settled.", "check_against_measurements": "We found no measured level of an identified defect in an amorphous nitride. In HSE06, eleven vertical levels in amorphous oxides were 0.9 eV from measured absorption, photoemission and detrapping energies (root mean square), which misses our bar of 0.6, though an absorption also has the attraction that these leave out. The error in a change was 1.2 eV, against 2.1 for predicting none. HSE06's thermodynamic levels in two silicate glasses failed against redox potentials in melts: under 80% of pairs were in order, and changes were worse than predicting none. A melt compensates each charge and these cells don't, and the errors follow the defect's charge, by about 1 eV for each unit.", "warnings": ["Some of these results are doubtful; see the notes after them."], "definitions": "A level is the Fermi level at which two relaxed charges are equal in energy, whatever barrier lies between them. A vertical level keeps the atoms of its first charge, and has no attraction between electron and hole. Each method's edges are its own highest filled and lowest empty levels of the same cell with nothing added. They can be tail states, and they and the film's own traps can lie on the miscoordinated atoms that a fast quench leaves. U is the level at which a charge gains an electron less that at which it loses one. It is given only at sites where every carrier is on or beside the defect, so its mean needn't be the difference of the mean levels. A carrier counts as spread if under about half of it lies in a sphere of 15 atoms' volume. So small a cell can't hold a shallow, hydrogen-like state. A state with no unpaired electron is spin-restricted. Each method has its own state of each charge, which is the lowest that it found, except that one with a spread carrier has to be 0.7 eV lower to count, and one with a carrier trapped elsewhere 0.5 eV. Charges that weren't tried can be lower, as the film itself can trap further carriers. A bond is any contact within 0.45 Å of the covalent radii's sum that no third atom bridges at over 80°. Formation energies have the Fermi level at the method's own valence edge, and exchange atoms with trigonal Se and N₂ molecules. They leave out what the glass itself gained, where undoing the defect shows a gain. An atom's spin or share is that in its Voronoi cell.", "charges_tried": ["+2", "+1", "0", "−1"], "site": "3 of 6", "place_angstrom": [6.72, 2.89, 4.08], "bonds_of_the_N_that_was_there_in_r2scan": "Si at 1.71, Si at 1.73, Si at 1.73 Å", "the_host_cells_atoms_by_number_of_bonds_in_r2scan": {"N": {"2": 1, "3": 42, "4": 1}, "O": {"2": 22}, "Si": {"4": 44}}, "structure_before_relaxing_made_from_the_r2scan_host": {"lattice_angstrom": [[10.882, 0.043, 0.028], [0.043, 10.531, -0.112], [0.028, -0.112, 10.928]], "positions_angstrom": {"N1": [3.54, 1.75, 7.59], "N2": [4.37, 1.35, 4.31], "N3": [6.91, 5.54, 5.62], "N4": [8.77, 7.48, 9.7], "N5": [7.25, 0.51, 3.97], "N6": [9.35, 7.92, 1.51], "N7": [2.83, 6.59, 3.69], "N8": [6.58, 8.0, 3.61], "N9": [4.87, 3.47, 5.88], "N10": [1.33, 0.74, 10.61], "N11": [2.66, 8.43, 6.0], "N12": [3.5, 10.51, 1.54], "N13": [9.22, 5.3, 0.28], "N14": [0.47, 10.29, 5.78], "N15": [8.69, 10.05, 10.65], "N16": [6.85, 6.48, 1.31], "N17": [10.92, 7.11, 3.71], "N18": [3.89, 5.09, 1.37], "N19": [2.04, 6.16, 10.32], "N20": [1.95, 9.88, 8.11], "N21": [6.34, 1.31, 6.62], "N22": [5.47, 5.63, 9.98], "N23": [1.88, 7.98, 1.6], "N24": [10.77, 5.55, 8.6], "N25": [2.93, 4.0, 3.85], "N26": [4.69, 7.68, 1.34], "N27": [8.09, 1.67, 8.77], "N28": [4.8, 7.43, 5.56], "N29": [7.58, 9.65, 8.17], "N30": [2.05, 2.85, 5.73], "N31": [10.25, -0.04, 8.55], "N32": [5.35, 5.42, 3.75], "N33": [8.02, 5.11, 8.52], "N34": [9.54, 5.86, 6.01], "N35": [0.86, 2.49, 1.92], "N36": [0.3, 8.65, 10.29], "N37": [3.69, 9.12, 3.49], "N38": [1.55, 3.73, 10.6], "N39": [7.3, 3.44, 10.73], "N40": [10.88, 4.27, 4.09], "N41": [4.73, 9.72, 7.41], "N42": [5.84, 3.13, 8.7], "N43": [8.96, 3.05, 2.29], "O44": [6.29, 0.71, 10.39], "O45": [0.34, 7.77, 7.07], "O46": [1.95, 0.72, 3.89], "O47": [6.03, 8.27, 9.91], "O48": [2.86, 8.91, 10.51], "O49": [10.34, 1.63, 4.09], "O50": [3.95, 7.26, 8.25], "O51": [1.28, 5.48, 6.0], "O52": [9.19, 1.22, 6.46], "O53": [0.64, 2.01, 7.7], "O54": [7.22, 1.41, 1.57], "O55": [8.78, 5.78, 3.1], "O56": [8.95, 8.87, 4.18], "O57": [8.04, 3.49, 6.53], "O58": [10.03, 2.57, 10.71], "O59": [1.28, 5.42, 1.89], "O60": [6.84, 9.31, 5.75], "O61": [6.55, 7.17, 7.9], "O62": [6.74, 9.43, 1.44], "O63": [3.84, 0.51, 9.84], "O64": [0.08, 9.72, 2.98], "O65": [2.2, 4.15, 8.12], "Si66": [9.97, 5.73, 4.25], "Si67": [1.35, 4.88, 9.32], "Si68": [1.69, 7.78, 10.83], "Si69": [1.44, 6.79, 2.74], "Si70": [4.1, 8.18, 6.9], "Si71": [7.39, 8.16, 8.93], "Si72": [6.05, 1.45, 4.75], "Si73": [6.26, 7.97, 1.94], "Si74": [8.14, 5.13, 6.73], "Si75": [8.88, 3.58, 0.58], "Si76": [2.27, 5.05, 0.65], "Si77": [10.57, 2.9, 3.01], "Si78": [2.83, 0.15, 0.1], "Si79": [5.19, 6.1, 0.76], "Si80": [2.08, 2.7, 7.38], "Si81": [3.43, 8.73, 1.81], "Si82": [6.05, 4.27, 4.82], "Si83": [6.04, 6.73, 4.68], "Si84": [7.97, 2.02, 7.12], "Si85": [0.76, 10.09, 9.39], "Si86": [3.78, 5.25, 3.12], "Si87": [1.28, 9.05, 6.69], "Si88": [0.08, 6.16, 6.92], "Si89": [3.43, 7.88, 4.6], "Si90": [3.47, 0.17, 8.29], "Si91": [5.33, 7.04, 9.05], "Si92": [7.73, 2.02, 2.98], "Si93": [10.62, 0.82, 7.11], "Si94": [6.78, 2.12, 9.77], "Si95": [1.5, 4.24, 4.89], "Si96": [6.36, 10.09, 7.05], "Si97": [6.67, 4.49, 9.46], "Si98": [7.17, 0.12, 0.64], "Si99": [3.39, 0.25, 3.37], "Si100": [0.43, 0.3, 4.22], "Si101": [3.54, 2.79, 4.89], "Si102": [10.03, 8.44, 3.06], "Si103": [8.55, 6.32, 1.54], "Si104": [0.7, 2.42, 0.31], "Si105": [5.05, 2.54, 7.3], "Si106": [9.27, 5.8, 9.52], "Si107": [8.68, 0.1, 9.11], "Si108": [9.56, 8.53, 10.86], "Si109": [7.42, 9.37, 4.25], "Se110": [6.72, 2.89, 4.08]}}, "gap_in_hse06_ev": 4.23, "gap_in_r2scan_ev": 3.28, "levels": [{"charges": "+2/+1", "above_valence_edge_in_hse06_ev": -0.33, "below_conduction_edge_in_hse06_ev": 4.57, "above_valence_edge_in_r2scan_ev": -0.91, "notes_on_hse06": ["Here it lies below the valence edge, so charge +2 is at best metastable.", "Here a carrier lies mainly on the film's atoms beyond the defect's first neighbours at charge +2, in a trap that the film has anyway or that the defect made."]}, {"charges": "+1/0", "above_valence_edge_in_hse06_ev": 2.49, "below_conduction_edge_in_hse06_ev": 1.75, "above_valence_edge_in_r2scan_ev": 1.72}, {"charges": "0/−1", "above_valence_edge_in_hse06_ev": 0.68, "below_conduction_edge_in_hse06_ev": 3.56, "above_valence_edge_in_r2scan_ev": 0.14}, {"charges": "+1/−1", "above_valence_edge_in_hse06_ev": 1.58, "below_conduction_edge_in_hse06_ev": 2.65, "above_valence_edge_in_r2scan_ev": 0.93}], "vertical_levels": [{"from_charge": "+1", "to_charge": "0", "above_valence_edge_in_hse06_ev": 3.39, "below_conduction_edge_in_hse06_ev": 0.85}, {"from_charge": "0", "to_charge": "−1", "above_valence_edge_in_hse06_ev": 1.91, "below_conduction_edge_in_hse06_ev": 2.33}], "u_by_charge_in_hse06_ev": {"0": -1.81}, "states_in_hse06": [{"charge": "+2", "unpaired_electrons": 1, "carriers": "some trapped elsewhere in the film", "formation_energy_in_r2scan_ev": 3.83, "correction_included_in_hse06_ev": 1.37, "bonds_of_the_added_Se": "Si at 2.26, Si at 2.27, Si at 2.35 Å", "atoms_with_most_spin": [{"atom": "N35", "spin": 0.83, "from_the_added_atom_angstrom": 5.5, "bonds": "Si at 1.71, Si at 1.74 Å"}], "other_minima": [{"uncorrected_energy_over_this_in_hse06_ev": 0.12, "unpaired_electrons": 1}], "unpaired_electrons_tried_in_either_method": [1], "starts": {"HSE06": 3, "r²SCAN": 13}, "largest_force_ev_per_angstrom": 0.047, "relaxed_positions_of_atoms_that_moved_over_0.15_angstrom": {"N3": [6.86, 5.69, 5.7], "N15": [8.68, 9.85, 10.45], "N32": [5.25, 5.54, 3.87], "N35": [1.03, 2.55, 1.85], "N37": [3.52, 9.12, 3.52], "N43": [9.13, 3.14, 2.17], "O44": [6.47, 0.88, 10.85], "O46": [1.81, 0.83, 3.78], "O49": [10.12, 1.57, 3.78], "O52": [9.24, 1.43, 6.47], "O54": [8.43, 0.78, 1.72], "O57": [7.81, 3.51, 6.46], "Si77": [10.64, 3.07, 2.91], "Si82": [5.9, 4.48, 5.02], "Si92": [8.44, 1.67, 3.04], "Si98": [7.45, 0.0, 0.72], "Si104": [0.76, 2.42, 0.14], "Se110": [6.59, 3.09, 3.36]}}, {"charge": "+1", "unpaired_electrons": 0, "lowest_of_the_charges_tried_at_fermi_levels": "below 1.58 eV", "formation_energy_in_r2scan_ev": 2.92, "correction_included_in_hse06_ev": 0.44, "bonds_of_the_added_Se": "Si at 2.25, Si at 2.26, Si at 2.37 Å", "unpaired_electrons_tried_in_either_method": [0], "starts": {"HSE06": 2, "r²SCAN": 12}, "largest_force_ev_per_angstrom": 0.017, "relaxed_positions_of_atoms_that_moved_over_0.15_angstrom": {"N3": [6.86, 5.69, 5.71], "N15": [8.68, 9.85, 10.47], "N32": [5.25, 5.54, 3.88], "N35": [1.03, 2.5, 1.87], "N43": [9.13, 3.14, 2.19], "O44": [6.49, 0.89, 10.88], "O49": [10.08, 1.55, 3.85], "O52": [9.22, 1.41, 6.48], "O54": [8.45, 0.76, 1.76], "O57": [7.81, 3.51, 6.48], "Si77": [10.72, 3.08, 2.83], "Si82": [5.9, 4.47, 5.03], "Si92": [8.5, 1.67, 3.07], "Si98": [7.47, 0.01, 0.75], "Se110": [6.63, 3.09, 3.4]}}, {"charge": "0", "unpaired_electrons": 1, "carriers": "on or beside the defect", "formation_energy_in_r2scan_ev": 4.64, "bonds_of_the_added_Se": "Si at 2.26, Si at 2.29 Å", "shortest_new_or_shortened_unbridged_contacts_between_the_films_cations": ["Si72–Si82 at 2.64 Å"], "atoms_with_most_spin": [{"atom": "Se110", "spin": 0.33}, {"atom": "Si82", "spin": 0.19, "from_the_added_atom_angstrom": 3.2, "bonds": "N at 1.72, N at 1.72, N at 1.73, Si at 2.64 Å"}, {"atom": "Si72", "spin": 0.18, "from_the_added_atom_angstrom": 2.3, "bonds": "N at 1.71, N at 1.72, Se at 2.26, Si at 2.64 Å"}, {"atom": "N9", "spin": 0.15, "from_the_added_atom_angstrom": 4.1, "bonds": "Si at 1.73, Si at 1.74, Si at 1.80 Å"}], "other_minima": [{"uncorrected_energy_over_this_in_hse06_ev": 0.12, "unpaired_electrons": 1}], "unpaired_electrons_tried_in_either_method": [1], "starts": {"HSE06": 2, "r²SCAN": 21}, "largest_force_ev_per_angstrom": 0.041, "relaxed_positions_of_atoms_that_moved_over_0.15_angstrom": {"N4": [8.82, 7.37, 9.59], "N5": [7.24, 0.74, 3.9], "N9": [4.75, 3.51, 6.02], "N15": [8.64, 9.75, 10.37], "N21": [6.31, 1.34, 6.79], "N29": [7.57, 9.61, 8.02], "O44": [6.46, 0.81, 10.72], "O54": [8.43, 0.75, 1.57], "O56": [8.9, 9.05, 4.02], "O60": [6.76, 9.46, 5.63], "Si72": [5.91, 1.79, 4.19], "Si82": [5.91, 4.3, 5.0], "Si92": [7.97, 1.83, 2.65], "Si98": [7.43, -0.07, 0.62], "Si107": [8.68, 0.01, 8.96], "Si108": [9.62, 8.39, 10.74], "Si109": [7.37, 9.52, 4.17], "Se110": [5.96, 2.84, 2.2]}}, {"charge": "−1", "unpaired_electrons": 0, "carriers": "on or beside the defect", "lowest_of_the_charges_tried_at_fermi_levels": "above 1.58 eV", "formation_energy_in_r2scan_ev": 4.78, "correction_included_in_hse06_ev": 0.04, "bonds_of_the_added_Se": "Si at 2.24, Si at 2.26 Å", "shortest_new_or_shortened_unbridged_contacts_between_the_films_cations": ["Si72–Si82 at 2.42 Å"], "unpaired_electrons_tried_in_either_method": [0, 2], "starts": {"HSE06": 1, "r²SCAN": 29}, "largest_force_ev_per_angstrom": 0.038, "relaxed_positions_of_atoms_that_moved_over_0.15_angstrom": {"N4": [8.83, 7.36, 9.58], "N5": [7.2, 0.81, 3.83], "N9": [4.69, 3.59, 6.1], "N15": [8.61, 9.71, 10.32], "N21": [6.3, 1.36, 6.85], "N29": [7.58, 9.61, 7.98], "O44": [6.47, 0.74, 10.59], "O54": [8.43, 0.75, 1.48], "O56": [8.86, 9.1, 3.97], "O60": [6.73, 9.52, 5.59], "Si72": [5.91, 1.96, 4.07], "Si82": [5.92, 4.2, 5.0], "Si92": [7.85, 1.83, 2.51], "Si98": [7.41, -0.08, 0.56], "Si107": [8.68, 0.01, 8.93], "Si108": [9.62, 8.38, 10.72], "Si109": [7.33, 9.58, 4.12], "Se110": [5.83, 2.66, 1.94]}}], "notes_on_the_results": {"warnings": ["In Si₃N₄, in both HSE06 and r²SCAN, a longer search lowered a few sites of defects in place of N by 2 eV or more, as the network rebonded about them, so these formation energies are the least settled."]}}